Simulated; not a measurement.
{"formula": "Ti6CoRh", "space_group": "I4/mmm", "property": "magnetic moments under pressure", "method": {"name": "r²SCAN, from cells of slightly less and more volume with the shape and atoms relaxed, at 0 K", "program": "dft", "known_error": "In our tests of r²SCAN on three strongly magnetic metals, the net moment's fall with pressure was within 12% of the measured one in two of them, but three times too small in YFe₂, and in 29 crystals whose d ln m/d ln V was 1 or more, another meta-GGA found no magnetic order in half, and typically differed by a factor of two in the rest."}, "notes": ["The remaining notes are on the crystal's structure and ground state.", "r²SCAN puts the magnetic metals Cr, Fe and Co too low in energy beside many of their compounds, so one that has been made can seem unstable, most of all where that element is among its competing phases.", "r²SCAN can give a metal moments that are too large, or that the real one lacks, and can choose the wrong order."], "structure": {"cell": {"a": 4.281, "c": 13.551}, "sites": [["Ti", "4e", 0, 0, 0.2486], ["Ti", "8g", 0, 0.5, 0.1134], ["Co", "2a", 0, 0, 0], ["Rh", "2b", 0, 0, 0.5]], "relaxed_in": "r²SCAN", "starting_structure": "a calculated one from the Alexandria database"}, "values": {"log_moment_slope_with_log_volume": 3.21, "hydrostatic_bulk_modulus_GPa": 138}, "ground_state": {"method": "r²SCAN", "program": "dft", "energy_above_hull_meV_per_atom": 51, "magnetic_order": "antiferromagnetic"}, "notes_on_the_results": {"notes": ["With 2% less and more volume (steps of 0.02 in ln V), and the shape and atoms relaxed, in the same magnetic order, the pressure changes by +2.86 and −2.64 GPa, which is a bulk modulus of 138 GPa. Each 1% of volume changes a by 0.28% and c by 0.44%.", "The integral of the spin density's size, which is 0.33 μB per atom, changes by −5.70% when squeezed and by +7.15% when stretched, so d ln m/d ln V is 3.21."]}, "run_times": {"this_property": ["r²SCAN relaxation in a fixed cell, 5 runs (16 atoms, 384 k-points, spin-polarised): from 28 s (2 steps) to 1.9 min (3 steps) on 16 vCPUs, summing to 4.9 min."]}}